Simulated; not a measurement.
{"formula": "CuIn2Ga8", "space_group": "P4/mmm", "property": "optical response and colour of a metal", "method": {"name": "r²SCAN", "program": "dft", "known_error": "In our tests on 21 metals, its reflectance near 633 nm missed the measured one by 4 percentage points in the median, but by 19 to 28 in copper, TiN and AuAl₂, and in an earlier test by 38 in VN."}, "notes": ["The spectrum is that of independent particles, without local fields or spin–orbit coupling. The free electrons' damping isn't calculated, but taken as 0.1 eV. The transitions between bands are smeared by 0.1 eV, and their lifetimes, which would smooth peaks and dips, are left out.", "A reflectance is a flat surface's at normal incidence, and the colour is that of its mirror reflection in daylight. They and ε are means over polarisations. The film is free-standing and has that mean ε, and the sunlight is AM1.5G. The sphere is far smaller than the wavelength, and a value for a range is a mean over photon energy. The dip is the lowest clear local minimum from 390 to 750 nm, and its place is only rough.", "The lowest plasmon is taken as the first energy at which ε₁ rises through zero with an ε₂ under 2, or under 5 if that zero is sharp. The strongest peak of energy loss can lie far higher. Over 8 eV ε₁ often grazes zero, so the plasmon can be many eV wide, and another zero could have counted. Its energy hasn't been tested against measurement."], "structure": {"cell": {"a": 3.911, "c": 13.946}, "sites": [["Cu", "1a", 0, 0, 0], ["In", "2g", 0, 0, 0.3317], ["Ga", "2e", 0, 0.5, 0.5], ["Ga", "2h", 0.5, 0.5, 0.2486], ["Ga", "4i", 0, 0.5, 0.1096]], "relaxed_in": "r²SCAN", "starting_structure": "a calculated one from the Alexandria database"}, "values": {"unscreened_plasma_energy_of_free_electrons_eV": 7.89, "least_unscreened_plasma_energy_over_polarisations_eV": 5.66, "polarisation_of_plasmon_and_onset": "across c", "lowest_plasmon_eV": 13.2, "interband_onset_eV": null, "reflectance_percent": {"450 nm": 85, "550 nm": 84, "633 nm": 86, "650 nm": 86}, "permittivity_at_633_nm": {"ε1": -39, "ε2": 23}, "dip_in_reflectance": {"wavelength_nm": 510, "reflectance_percent": 81}, "interband_ε2": {"0.5 eV": 158, "0.75 eV": 129, "1 eV": 104, "1.25 eV": 59, "1.5 eV": 40, "2 eV": 21, "3 eV": 7.9, "5 eV": 2.4}, "plasmonic_quality_−ε1/ε2_at_633_nm": 1.7, "colour_CIELAB": {"L*": 93, "a*": 2, "b*": -1, "C*": 2}, "sunlight_absorbed_by_an_opaque_piece_percent": 14, "daylight_through_a_10_nm_film_percent": 13, "width_of_hyperbolic_range_eV": 0.0, "absorption_of_a_small_sphere_in_water_um2_per_um3": {"400 to 700 nm": 5.1, "700 to 1350 nm": 1.1}, "mean_interband_ε2_from_800_to_2500_nm": 94}, "ground_state": {"method": "r²SCAN", "program": "dft", "energy_above_hull_meV_per_atom": 90, "magnetic_order": "none"}, "notes_on_the_results": {"notes": ["The free electrons' plasma energy is 7.89 eV (8.8 across c and 5.7 along c). The plasmon is given for light polarised across c, where the crystal conducts best. With the transitions between bands, the lowest plasmon lies at 13.20 eV, where that polarisation's ε₁ rises through zero and ε₂, with the free electrons' part, is 0.24.", "For light polarised across c, the ε₂ of the transitions between bands is already over 1 at 0.3 eV, the lowest energy that is looked at, so no onset is given. A clear window, in which it stays under 1 just above the plasmon, is looked for only where the plasmon lies under 5 eV.", "The absorption of a small sphere of it in water has no strong, clear peak between 0.5 and 5 eV, but rises to 81 μm² per μm³ by 5 eV. The sphere's plasmon needs ε₁ near −3.5 and a small ε₂."]}, "run_times": {"this_property": ["r²SCAN single point with independent-particle optics (11 atoms, 288 k-points, 143 bands, k·p interpolation between the k-points): 2.4 min on 4 vCPUs (AMD EPYC)."]}}